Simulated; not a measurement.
{"formula": "NaCu4As2", "space_group": "R-3m", "property": "plasma frequency and Fermi velocity", "method": {"name": "r²SCAN", "program": "The DFT code and BoltzTraP2 26.3.1", "known_error": "In our tests on 28 metals, its plasma frequencies missed the measured ones by 13% in the median and were mostly too high, most of all in the magnets Fe and FeSn, at 1.7 and 2.6 times the measured."}, "notes": ["BoltzTraP2 interpolated the bands from 564 irreducible k-points. The sums over the Fermi surface are at 300 K, without spin–orbit coupling. The plasma frequency is Drude's, unscreened. All electrons are taken to have one mean free path λ, which isn't calculated. Correlations that make electrons heavier are left out."], "values": {"plasma_frequency_eV": 4.17, "rms_fermi_velocity_1e5_m_per_s": 6.26, "resistivity_times_mean_free_path_1e-16_ohm_m2": 19.3, "lowest_plasma_frequency_eV": 0.68, "highest_plasma_frequency_eV": 5.08, "resistivity_times_mean_free_path_along_best_axis_1e-16_ohm_m2": 13.0, "resistivity_times_mean_free_path_along_worst_axis_1e-16_ohm_m2": 514}, "structure": {"cell": {"a": 4.063, "c": 23.777}, "sites": [["Na", "3a", 0, 0, 0], ["Cu", "6c", 0, 0, 0.1443], ["Cu", "6c", 0, 0, 0.4417], ["As", "6c", 0, 0, 0.2484]], "relaxed_in": "r²SCAN", "starting_structure": "a calculated one from the Open Quantum Materials Database"}, "ground_state": {"method": "r²SCAN", "program": "dft", "energy_above_hull_meV_per_atom": 2, "magnetic_order": "none"}, "notes_on_the_results": {"notes": ["The plasma frequency is 5.08 eV in the ab plane and 0.68 along c, with a root mean square of 4.17. On their own k-mesh, these sums have 0.27 states per eV and atom at the Fermi level.", "The resistivity times λ is 13.0 × 10⁻¹⁶ Ω m² in the ab plane and 514 along c, with a harmonic mean of 19.3."]}, "run_times": {"this_property": ["r²SCAN single point with band energies, 2 runs (7 atoms, 400 k-points): 12 s (bands at 213 k-points) and 16 s (bands at 80 k-points) on 4 vCPUs (AMD EPYC).", "r²SCAN single point with band energies, 3 runs (7 atoms, 400 k-points): from 9 s (bands at 320 k-points) to 11 s (bands at 564 k-points) on 16 vCPUs (AMD EPYC), summing to 30 s.", "BoltzTraP2, band interpolation and Boltzmann transport, 3 runs (7 atoms, 5 bands): from 5 s (80 irreducible k-points) to 8 s (564 irreducible k-points) on 4 vCPUs (AMD EPYC), summing to 18 s.", "Together these used 11 vCPU-minutes."]}}